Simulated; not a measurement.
{"formula": "CoSnSe3", "space_group": "P2_1/m", "property": "Mössbauer parameters", "of": {"nucleus": "119Sn"}, "method": {"name": "r²SCAN+rVV10", "program": "dft", "known_error": "In our tests its isomer shifts missed 27 measured ones by 0.12 mm/s on average, and its splittings were typically a quarter off, and too large for tin(II)."}, "notes": ["The parameters are for atoms at rest. Velocities are for the γ ray of 23.87 keV. The splitting has the sign of eQVzz, for the excited level's tabulated quadrupole moment Q of −132 mb (Stone, IAEA, INDC(NDS)-0833, 2021).", "The isomer shift is against CaSnO₃ or SnO₂, from the density at the nucleus by a straight line that is fitted to the measured shifts of 27 sites. How well it ranks similar crystals hasn't been tested.", "Spin–orbit coupling is left out, which can move the gradients at and beside Sn. In our tests it moved some heavy elements' by next to nothing, and Bi's in Bi₂Se₃ by over half."], "values": {"sites": {"Sn": {"isomer_shift_mm_per_s": 2.5, "quadrupole_splitting_mm_per_s": 0.39, "Vzz_1e21_V_per_m2": -4.73, "asymmetry": 0.16, "Vzz_axis": "at 36° to its shortest bond (to Se)"}}}, "structure": {"cell": {"a": 6.55, "b": 3.674, "c": 8.944, "beta": 90.95}, "sites": [["Co", "2e", 0.0785, 0.25, 0.1691], ["Sn", "2e", 0.4196, 0.25, 0.7991], ["Se", "2e", 0.0487, 0.25, 0.6827], ["Se", "2e", 0.3692, 0.25, 0.3407], ["Se", "2e", 0.8004, 0.25, 0.9859]], "relaxed_in": "r²SCAN+rVV10", "starting_structure": "a calculated one from the Alexandria database"}, "ground_state": {"method": "r²SCAN+rVV10", "program": "dft", "energy_above_hull_meV_per_atom": 90, "magnetic_order": "none"}, "notes_on_the_results": {"notes": ["By Löwdin's projections, Sn's valence shell holds 1.55 s and 2.00 p electrons, of which the p orbital along the axis of Vzz holds 0.68 electrons, and the two across it 0.66 each on average. These counts move charge from anions to cations, so they compare only between sites with like neighbours, and to about 0.03 electron. In our tests an imbalance of under 0.2 electron followed the gradient poorly. In a few test crystals an s electron was worth about +3.6 mm/s of shift, and a p electron −0.4."]}, "run_times": {"this_property": ["r²SCAN+rVV10 single point with electric field gradients, 2 runs (10 atoms): 13 s (840 k-points) and 60 s (1,890 k-points) on 16 vCPUs.", "r²SCAN+rVV10 single point (10 atoms, 400 k-points): 25 s on 16 vCPUs (Intel Xeon).", "Together these used 26 vCPU-minutes."]}}